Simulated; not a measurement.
{"formula": "C8H19N3O2SSn2", "space_group": "P-1", "property": "Bader charges", "method": {"name": "r²SCAN+rVV10, with Bader's analysis of the density", "program": "our DFT code", "known_error": "In our tests on over 100 crystals, our DFT code's and VASP's mean charges of an element differed by 0.01 e in the median, and by about 0.3 e at most, in perchlorates, where our DFT code's match a calculation with all the electrons."}, "notes": ["Sites are numbered by element in the order of the structure's list, and are given only where an element's atoms differ by 0.05 e or more.", "A Bader charge is not an oxidation state: in a salt it's usually smaller, and in an alloy it also counts how the atoms share the space.", "Our own script averages the atoms' charges, and gives any maximum of the density on a bond between two like atoms of a non-metal or metalloid to those atoms.", "The values leave out spin–orbit coupling.", "The remaining notes are on the crystal's structure and ground state.", "In a crystal of molecules, the gap in r²SCAN+rVV10 was typically 35 to 45% narrower than by G₀W₀ in our tests."], "structure": {"cell": {"a": 7.402, "b": 9.032, "c": 11.692, "alpha": 72.9, "beta": 77.09, "gamma": 77.96}, "sites": [["N", "2i", 0.0996, 0.3507, 0.2584], ["N", "2i", 0.1718, 0.5003, 0.0746], ["N", "2i", 0.2046, 0.259, 0.1846], ["H", "2i", 0.0257, 0.0298, 0.8418], ["H", "2i", 0.006, 0.5961, 0.2199], ["H", "2i", 0.0985, 0.3994, 0.5328], ["H", "2i", 0.0633, 0.7246, 0.9845], ["H", "2i", 0.1508, 0.0367, 0.031], ["H", "2i", 0.1526, 0.2076, 0.6268], ["H", "2i", 0.1721, 0.8354, 0.1131], ["H", "2i", 0.194, 0.6007, 0.8902], ["H", "2i", 0.2746, 0.2616, 0.4732], ["H", "2i", 0.2481, 0.7932, 0.6972], ["H", "2i", 0.3143, 0.6835, 0.9664], ["H", "2i", 0.3155, 0.6115, 0.6582], ["H", "2i", 0.3709, 0.534, 0.4434], ["H", "2i", 0.3546, 0.1119, 0.7894], ["H", "2i", 0.4054, 0.5764, 0.2827], ["H", "2i", 0.4141, 0.7794, 0.5624], ["H", "2i", 0.3946, 0.9032, 0.8289], ["H", "2i", 0.4199, 0.0103, 0.6724], ["H", "2i", 0.4593, 0.3478, 0.6466], ["Sn", "2i", 0.0646, 0.8064, 0.522], ["Sn", "2i", 0.274, 0.9945, 0.24], ["C", "2i", 0.0824, 0.4945, 0.1902], ["C", "2i", 0.1236, 0.9552, 0.12], ["C", "2i", 0.1413, 0.2761, 0.5341], ["C", "2i", 0.1865, 0.637, 0.9723], ["C", "2i", 0.2509, 0.3488, 0.0715], ["C", "2i", 0.2888, 0.7382, 0.622], ["C", "2i", 0.4003, 0.6252, 0.359], ["C", "2i", 0.4371, 0.0087, 0.763], ["O", "2i", 0.1051, 0.0214, 0.3971], ["O", "2i", 0.2616, 0.7587, 0.3575], ["S", "2i", 0.3752, 0.2908, 0.9484]], "relaxed_in": "r²SCAN+rVV10", "starting_structure": "a measured one from the Crystallography Open Database"}, "values": {"mean_charges_e": {"N": -1.0, "H": 0.04, "Sn": 2.06, "C": 0.1, "O": -1.3, "S": -0.12}, "charges_of_unlike_sites_e": {"N1": -0.83, "N2": -1.32, "N3": -0.87, "H1": 0.03, "H2": 0.13, "H3": 0.01, "H4": 0.06, "H5": 0.06, "H6": 0.03, "H7": 0.03, "H8": 0.08, "H9": 0.04, "H10": 0.03, "H11": 0.08, "H12": 0.04, "H13": 0.0, "H14": 0.05, "H15": 0.03, "H16": 0.02, "H17": 0.04, "H18": 0.03, "H19": -0.01, "Sn1": 2.09, "Sn2": 2.03, "C1": 1.09, "C2": -0.45, "C3": -0.42, "C4": 0.31, "C5": 0.67, "C6": -0.43, "C7": 0.52, "C8": -0.45, "O1": -1.33, "O2": -1.27}, "mean_basin_volumes_Å3": {"N": 12.6, "H": 7.0, "Sn": 14.4, "C": 11.1, "O": 14.8, "S": 34.2}}, "ground_state": {"method": "r²SCAN+rVV10", "program": "our DFT code", "energy_above_hull_meV_per_atom": 192, "magnetic_order": "none"}, "notes_on_the_results": {"notes": ["The basins leave out 2% of the cell, where the density is under 0.001 electrons per bohr³."]}, "run_times": {"this_property": ["Our DFT code, r²SCAN+rVV10 single point with Bader charges (70 atoms, 60 k-points): 57 s on 16 vCPUs (Intel Xeon)."]}}